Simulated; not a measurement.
{"formula": "Ag2CdSiSeS3", "space_group": "Cm", "property": "surface energy and band edges", "of": {"face": "(0 1 0)", "termination": "Ag, with S at 0.09 Å beneath it as cut"}, "method": {"name": "r²SCAN on a slab", "program": "dft"}, "notes": ["The cut breaks 4.3 Ag–S (2.53 Å), 4.3 Ag–Se (2.69 Å) and 4.3 Cd–S (2.58 Å) bonds per nm², for the two new faces together.", "The slab is bare and stoichiometric. A learned potential (PET-OMat) chose its cut and starting positions, from which r²SCAN relaxed it, with its middle held.", "The remaining notes are on the crystal's structure and ground state.", "r²SCAN puts Cu's and Ag's filled d levels too high, so such a compound's gap is typically 0.6 to 1.1 eV too narrow, and can close."], "caution": "Some of these results are doubtful; see the notes after them.", "values": {"surface_energy_J_per_m2": null, "ionisation_energy_eV": null, "electron_affinity_eV": null}, "structure": {"cell": {"a": 8.005, "b": 7.876, "c": 7.055, "beta": 124.02}, "sites": [["Ag", "4b", 0, 0.2284, 0], ["Cd", "2a", 0.4811, 0, 0.4862], ["Si", "2a", 0.9773, 0, 0.4823], ["Se", "2a", 0.321, 0, 0.7285], ["S", "2a", 0.8676, 0, 0.6972], ["S", "4b", 0.3756, 0.2827, 0.2621]], "relaxed_in": "r²SCAN", "starting_structure": "a calculated one from the Open Quantum Materials Database", "slab": {"atoms": 40, "thickness_A": 19.7, "surface_cell": {"a": 7.05, "b": 7.12, "gamma": 111.2}}}, "ground_state": {"method": "r²SCAN", "program": "dft", "energy_above_hull_meV_per_atom": 25, "magnetic_order": "none"}, "notes_on_the_results": {"notes": ["More than 3.5 Å below the face, neighbouring atoms move 0.5 Å against each other as the slab relaxes, so it may no longer be a piece of this crystal. So its figures are unreliable, and none is given as a value."], "on_the_method": {"known_error": "None applies, since it gives no value."}}, "run_times": {"this_property": ["The learned potential PET-OMat, first guess at the structure, which DFT may not use (8 atoms): 9 s on 4 vCPUs (Intel Xeon).", "The learned potential PET-OMat, screening and relaxations of candidate slabs, 4 runs (at most 128 atoms): from 50 s (1 face) to 3.8 min (13 faces) on 16 vCPUs, summing to 7.7 min.", "r²SCAN single point, 23 runs: from 23 s (48 atoms, 4 k-points, cell with vacuum) to 5.5 min (64 atoms, 50 k-points, cell with vacuum) on 16 vCPUs, summing to 36 min.", "r²SCAN single point, 6 runs: from 7 s (8 atoms, 63 k-points) to 54 s (24 atoms, 9 k-points, cell with vacuum) on 4 vCPUs, summing to 2.8 min.", "r²SCAN relaxation in a fixed cell, 9 runs (cell with vacuum): from 29 s (24 atoms, 9 k-points, 5 steps) to 2.4 min (64 atoms, 6 k-points, 11 steps) on 16 vCPUs, summing to 14 min.", "r²SCAN single point with band energies, 4 runs (cell with vacuum): from 56 s (40 atoms, 9 k-points, bands at 20 k-points) to 3.3 min (64 atoms, 15 k-points, bands at 22 k-points) on 16 vCPUs (AMD EPYC), summing to 8.3 min.", "r²SCAN single point with band energies, 2 runs (8 atoms, bands at 1 k-point): 9 s (45 k-points) and 13 s (75 k-points) on 4 vCPUs (AMD EPYC).", "HSE06 single point with band energies (8 atoms, 75 k-points, bands at 3 k-points): 36 s on 16 vCPUs (AMD EPYC).", "HSE06 single point, 2 runs (48 atoms, cell with vacuum): 35 min (4 k-points) and 41 min (6 k-points) on 16 vCPUs (AMD EPYC).", "Together these used 38 vCPU-hours.", "These runs were for 6 cuts of its faces together."]}}